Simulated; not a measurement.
{"formula": "CdRhNpO6", "space_group": "P-31c", "property": "electric field gradients and quadrupole couplings", "method": {"name": "r²SCAN", "program": "dft", "known_error": "In our tests on 74 crystals, none a known magnet or with a U, 83 quadrupole couplings lay typically 10% from the measured ones, but small ones can be far off, and in four salts with nearly degenerate d orbitals Fe's Mössbauer splittings were mostly 1.6 to 3 times too large."}, "notes": ["The gradients are for atoms at rest. Vzz is the tensor's principal value of largest size. A coupling is the size of eQVzz/h, for the isotope's tabulated quadrupole moment Q (Stone, IAEA, INDC(NDS)-0833, 2021).", "Spin–orbit coupling is left out, which can move the gradients at and beside Np. In our tests it moved some heavy elements' by next to nothing, and Bi's in Bi₂Se₃ by over half.", "The remaining notes are on the crystal's structure and ground state.", "A partly filled 5f shell has several states in r²SCAN, and a calculation can end in one that is up to 0.1 eV per atom above the lowest, with another gap and another ranking of the magnetic orders.", "The ground state's moments on neptunium are the spins alone, without the orbital moments that spin–orbit coupling brings. The real moments on neptunium, and their order, may be quite different, or they may vanish.", "r²SCAN puts the filled 5f levels of neptunium too high and the empty ones too low, so the real gap may be much wider than r²SCAN's, as it was by 1.5 to 2 eV in our tests of three dioxides.", "The magnetic orders were compared without spin–orbit coupling, which is strong on Rh, and can change which is lowest.", "r²SCAN can choose the wrong magnetic order, or give one to a crystal that really has none."], "caution": "Some of these results are doubtful; see the notes after them.", "structure": {"cell": {"a": 5.285, "c": 9.726}, "sites": [["Cd", "2b", 0, 0, 0], ["Rh", "2c", "1/3", "2/3", 0.25], ["Np", "2d", "2/3", "1/3", 0.25], ["O", "12i", 0.0109, 0.3589, 0.1372]], "relaxed_in": "r²SCAN", "starting_structure": "a calculated one from the Alexandria database"}, "values": {"sites": {"Cd": {"Vzz_1e21_V_per_m2": 2.46, "asymmetry": 0.69}, "Rh": {"Vzz_1e21_V_per_m2": -14.6, "asymmetry": 0.07}, "Np": {"Vzz_1e21_V_per_m2": null}, "O": {"Vzz_1e21_V_per_m2": 7.92, "asymmetry": 0.9, "isotope": "17O", "quadrupole_coupling_size_MHz": 4.9, "highest_NQR_line_MHz": 1.32}}}, "ground_state": {"method": "r²SCAN", "program": "dft", "energy_above_hull_meV_per_atom": 77, "magnetic_order": "antiferromagnetic"}, "notes_on_the_results": {"notes": ["In 10²¹ V/m², Vzz comes out as +25.8 (asymmetry 0.70) at Np. That isn't given as a value, since the f shell may be partly filled, and this calculation can't be relied on for which of its orbitals are filled.", "By Löwdin's projections, O's p orbital along the axis of Vzz holds 1.49 electrons, and the two across it 1.65 each on average. These counts move charge from anions to cations, so they compare only between sites with like neighbours, and to about 0.03 electron. In our tests an imbalance of under 0.2 electron followed the gradient poorly.", "The gradients are those of the magnetic state, whose order, uneven filling of the orbitals or slight distortion can give a site a gradient or an asymmetry that the structure's symmetry forbids. Where it makes a site's atoms differ, the largest is given. Vzz runs from −7.80 to +7.92 at O. An NQR line leaves out the hyperfine field of that order, which would split it.", "Where the asymmetry is near 1, Vzz's sign and axis say little.", "The remaining notes are on the crystal's structure and ground state.", "In its magnetic order, a distortion strains the crystal by up to 1.0% and shifts atoms by up to 0.05 Å, which is averaged out in the structure that is given.", "The ground state's band edges weren't searched for again with spin–orbit coupling, so its gap with that may be too wide."]}, "run_times": {"this_property": ["r²SCAN single point with electric field gradients (36 atoms, 90 k-points, spin-polarised): 2.7 min on 16 vCPUs (Intel Xeon).", "r²SCAN single point (36 atoms, 90 k-points, spin-polarised): 3.2 min on 16 vCPUs (Intel Xeon).", "Together these used 95 vCPU-minutes."]}}